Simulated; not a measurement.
{"series": "Exchange of hydroxide, oxide or water for C₂H₂O₄, to give M(VI) with 1 × oxalate, at a net charge of −1", "what_changes": "the element M", "about": "These values are gathered from the members' own records, and the series may have further members that aren't given here. A pair of members is compared in the methods that have both. The methods disagree on it if two put it in opposite orders, each by more than any stated margin, and it's otherwise too close to tell if one is within that margin. Signs are counted likewise. A percentage is null where the mean size is within the margin. Agreement between methods doesn't show that they're right.", "quantities": [{"quantity": "log₁₀ K of exchange, with 12 outer waters", "methods_and_checks": ["Single points in def2-TZVPD and SMD water, with any CCSD(T) in a local approximation (DLPNO) and near its basis limit, on B3LYP-D4's structures and vibrations of the lowest forms that a learned potential proposed, at 25 °C. Any CCSD(T) has ωB97M-V's outer waters. All methods share their arrangements, which scatter by about 6 kJ/mol a solute, so small differences between members may be chance. We found too few measured constants of this sort to check it. As a rough guide, this is the check of our binding constants. Against 553 binding constants that were measured, or follow from measured constants, ωB97M-V's values with 12 outer waters were 2.5 powers of ten off on average (50% of their mean size), with a mean error of +1.8.", {"for": ["Mo", "W"], "about": "The local approximation can err more for a metal's oxo ions than for other species. On seven such reactions it was within 0.04 eV of canonical CCSD(T) for four, and off by 1.0, 2.2 and 2.3 powers of ten for the rest, the last being for HMnO₄'s pKa with no outer waters, which it puts at −2.0 against the canonical −4.3 (about 50% off)."}], "members": [{"member": "Mo", "note": "[MoO₃(OH)]⁻ + C₂H₂O₄ ⇌ [MoO₂(C₂O₄)(OH)(H₂O)]⁻.", "ωB97M-V": 6.3, "PBE0-D3(BJ)": 3.2, "r²SCAN-D4": 4.7, "CCSD(T)": 6.1}, {"member": "Te", "note": "[TeO(OH)₅]⁻ + C₂H₂O₄ ⇌ [TeO(C₂O₄)(OH)₃]⁻ + 2 H₂O.", "ωB97M-V": 1.8, "PBE0-D3(BJ)": 3.7, "r²SCAN-D4": 1.9, "CCSD(T)": 2.6}, {"member": "W", "note": "[WO₃(OH)]⁻ + C₂H₂O₄ ⇌ [WO₂(C₂O₄)(OH)(H₂O)]⁻. Its record lists a doubt.", "ωB97M-V": 11.6, "PBE0-D3(BJ)": 8.6, "r²SCAN-D4": 10.2, "CCSD(T)": 10.5}], "agreement": {"margin": 0.5, "all methods": {"on_each_member's_sign": {"agree": 3, "disagree": 0}, "on_each_pair's_order": {"agree": 2, "disagree": 0, "too_close_to_tell": 1}}, "PBE0-D3(BJ) against ωB97M-V": {"on_each_member's_sign": {"agree": 3, "disagree": 0}, "on_each_pair's_order": {"agree": 2, "disagree": 0, "too_close_to_tell": 1}, "mean_difference": -1.4, "mean_absolute_difference_as_percent_of_the_mean_size": 40.6, "mean_absolute_difference_in_changes_between_members_as_percent_of_their_mean_size": 51.0}, "r²SCAN-D4 against ωB97M-V": {"on_each_member's_sign": {"agree": 3, "disagree": 0}, "on_each_pair's_order": {"agree": 3, "disagree": 0}, "mean_difference": -0.967, "mean_absolute_difference_as_percent_of_the_mean_size": 15.7, "mean_absolute_difference_in_changes_between_members_as_percent_of_their_mean_size": 17.3}, "CCSD(T) against ωB97M-V": {"on_each_member's_sign": {"agree": 3, "disagree": 0}, "on_each_pair's_order": {"agree": 3, "disagree": 0}, "mean_difference": -0.167, "mean_absolute_difference_as_percent_of_the_mean_size": 10.7, "mean_absolute_difference_in_changes_between_members_as_percent_of_their_mean_size": 19.4}}}, {"quantity": "log₁₀ K of exchange, with no outer waters", "methods_and_checks": ["Single points in def2-TZVPD and SMD water, with any CCSD(T) in a local approximation (DLPNO) and near its basis limit, on B3LYP-D4's structures and vibrations of the lowest forms that a learned potential proposed, at 25 °C. Each species' form was chosen by ωB97M-V, allowing for outer waters, and so needn't be its lowest without them, or in another method. We found too few measured constants of this sort to check it. As a rough guide, this is the check of our binding constants. Against 553 binding constants that were measured, or follow from measured constants, ωB97M-V's values with no outer waters were 9.3 powers of ten off on average (185% of their mean size), with a mean error of +9.3.", {"for": ["Mo", "W"], "about": "The local approximation can err more for a metal's oxo ions than for other species. On seven such reactions it was within 0.04 eV of canonical CCSD(T) for four, and off by 1.0, 2.2 and 2.3 powers of ten for the rest, the last being for HMnO₄'s pKa with no outer waters, which it puts at −2.0 against the canonical −4.3 (about 50% off)."}], "members": [{"member": "Mo", "note": "[MoO₃(OH)]⁻ + C₂H₂O₄ ⇌ [MoO₂(C₂O₄)(OH)(H₂O)]⁻.", "ωB97M-V": 7.4, "PBE0-D3(BJ)": 5.8, "r²SCAN-D4": 7.7, "LC-ωPBE-D3(BJ)": 7.3, "CCSD(T)": 7.2}, {"member": "Te", "note": "[TeO(OH)₅]⁻ + C₂H₂O₄ ⇌ [TeO(C₂O₄)(OH)₃]⁻ + 2 H₂O.", "ωB97M-V": 6.1, "PBE0-D3(BJ)": 6.6, "r²SCAN-D4": 6.6, "LC-ωPBE-D3(BJ)": 6.4, "CCSD(T)": 7.0}, {"member": "W", "note": "[WO₃(OH)]⁻ + C₂H₂O₄ ⇌ [WO₂(C₂O₄)(OH)(H₂O)]⁻. Its record lists a doubt.", "ωB97M-V": 10.6, "PBE0-D3(BJ)": 9.1, "r²SCAN-D4": 10.7, "LC-ωPBE-D3(BJ)": 10.6, "CCSD(T)": 9.5}], "agreement": {"margin": 0.5, "all methods": {"on_each_member's_sign": {"agree": 3, "disagree": 0}, "on_each_pair's_order": {"agree": 2, "disagree": 1}}, "PBE0-D3(BJ) against ωB97M-V": {"on_each_member's_sign": {"agree": 3, "disagree": 0}, "on_each_pair's_order": {"agree": 2, "disagree": 1}, "mean_difference": -0.867, "mean_absolute_difference_as_percent_of_the_mean_size": 14.9, "mean_absolute_difference_in_changes_between_members_as_percent_of_their_mean_size": 46.7}, "r²SCAN-D4 against ωB97M-V": {"on_each_member's_sign": {"agree": 3, "disagree": 0}, "on_each_pair's_order": {"agree": 3, "disagree": 0}, "mean_difference": 0.3, "mean_absolute_difference_as_percent_of_the_mean_size": 3.7, "mean_absolute_difference_in_changes_between_members_as_percent_of_their_mean_size": 8.9}, "LC-ωPBE-D3(BJ) against ωB97M-V": {"on_each_member's_sign": {"agree": 3, "disagree": 0}, "on_each_pair's_order": {"agree": 3, "disagree": 0}, "mean_difference": 0.0667, "mean_absolute_difference_as_percent_of_the_mean_size": 1.7, "mean_absolute_difference_in_changes_between_members_as_percent_of_their_mean_size": 8.9}, "CCSD(T) against ωB97M-V": {"on_each_member's_sign": {"agree": 3, "disagree": 0}, "on_each_pair's_order": {"agree": 2, "disagree": 0, "too_close_to_tell": 1}, "mean_difference": -0.133, "mean_absolute_difference_as_percent_of_the_mean_size": 9.1, "mean_absolute_difference_in_changes_between_members_as_percent_of_their_mean_size": 44.4}}}, {"quantity": "the product's shortest bond from the centre to that ligand, in Å", "methods_and_checks": ["B3LYP-D4 in C-PCM water, with no outer waters. Each species' form was chosen by ωB97M-V, allowing for outer waters, and so needn't be its lowest without them, or in another method."], "members": [{"member": "Mo", "note": "In [MoO₂(C₂O₄)(OH)(H₂O)]⁻.", "B3LYP-D4": 2.073}, {"member": "Te", "note": "In [TeO(C₂O₄)(OH)₃]⁻.", "B3LYP-D4": 2.099}, {"member": "W", "note": "In [WO₂(C₂O₄)(OH)(H₂O)]⁻.", "B3LYP-D4": 2.07}]}]}